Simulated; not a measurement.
{"formula": "BiCrO4F", "space_group": "C2/m", "property": "large polarons", "method": {"name": "r²SCAN, by Fröhlich's model and Feynman's solution of it, from the band masses, the Born charges and the vibrations at Γ", "program": "dft", "known_error": "In our tests on six simple semiconductors and halides, the electrons' coupling lay within 20% of the value that follows from measurements in five (listed by Devreese, arXiv:cond-mat/0004497) and was half of it in CuCl (whose measured phonon we took from memory), and holes, edges of d or f bands and compounds of Pb, Bi or Po weren't tested."}, "notes": ["Spin–orbit coupling is left out. Where an edge is made of the levels of Bi, other than s levels, it can change that carrier's mass severalfold, and the other values change with the mass.", "Masses are in electron masses, at the polar phonons' energy from each band edge, and α is the Fröhlich coupling. The model leaves out short-range forces, which can trap a carrier whatever its α.", "Here k is in the reciprocal vectors of the cell that is given."], "caution": "Some of these results are doubtful; see the notes after them.", "values": {"electron_frohlich_coupling": 5.86, "electron_polaron_binding_meV": null, "electron_polaron_mass_m_e": null, "hole_frohlich_coupling": 5.23, "hole_polaron_binding_meV": 254, "hole_polaron_mass_m_e": null, "mean_longitudinal_polar_phonon_meV": 45}, "structure": {"cell": {"a": 9.503, "b": 7.255, "c": 6.776, "beta": 106.58}, "sites": [["Bi", "4i", 0.2037, 0, 0.1262], ["Cr", "4i", 0.3495, 0, 0.7166], ["O", "4i", 0.2476, 0, 0.4778], ["O", "4i", 0.4801, 0, 0.2741], ["O", "8j", 0.1885, 0.3193, 0.1558], ["F", "4i", 0.0143, 0, 0.8213]], "relaxed_in": "r²SCAN", "starting_structure": "a calculated one from the Alexandria database"}, "ground_state": {"method": "r²SCAN", "program": "dft", "energy_above_hull_meV_per_atom": 0, "magnetic_order": "none"}, "notes_on_the_results": {"notes": ["ε∞ is 4.28 and ε₀ is 21.9, and 1/ε∞ − 1/ε₀, as a mean over directions, is 0.187. The longitudinal polar modes that screen most lie between 21 and 125 meV. One mean stands for them only roughly.", "Electrons, at the zone-boundary point k = (1, 0, −0.5): the conductivity mass is 2.6, and α uses ⟨√m⟩² = 2.9. Summed over the polar modes, α is 5.86, and with a mean phonon of 45 meV the length √(ħ/2mω) is 5.4 Å. The polaron is bound by 295 meV, and its mass is 35. With the band's anisotropy, the coupling is taken to add to the polaron's mass as α = 6.90 would in a round band. By direction and band, the masses run from about 1.3 to 4.7 or more, so one mass stands for them only roughly. The polaron's binding and mass count as no value, since so strongly coupled a carrier may well trap itself and hop, which a large polaron's model doesn't describe.", "Holes, at a point near k = (0.37, 0, 0.24): the conductivity mass is 2.1, and α uses ⟨√m⟩² = 2.3. Summed over the polar modes, α is 5.23, and with a mean phonon of 45 meV the length √(ħ/2mω) is 6.0 Å. The polaron is bound by 254 meV, and its mass is 15. With the band's anisotropy, the coupling is taken to add to the polaron's mass as α = 6.10 would in a round band. By direction and band, the masses run from about 1.1 to 5.1 or more, so one mass stands for them only roughly. The polaron's mass counts as no value, since at so strong a coupling it rises steeply with any error in α, and the carrier may trap itself.", "The remaining notes are on the crystal's structure and ground state.", "Without spin–orbit coupling, a wide gap in r²SCAN of an oxide of Bi is typically within about 10% of the measured edge of absorption."]}, "run_times": {"this_property": ["r²SCAN DFPT Γ-point phonons, permittivity and Born charges with their ground state (14 atoms, 75 k-points, further k-points of its own for the field's response): 32 s on 16 vCPUs (AMD EPYC).", "r²SCAN single point with band energies, 2 runs (14 atoms, 48 k-points): 10 s (bands at 105 k-points) and 10 s (bands at 197 k-points) on 16 vCPUs (AMD EPYC).", "r²SCAN single point with band energies (14 atoms, 48 k-points, bands at 1 k-point): 7 s on 4 vCPUs (AMD EPYC).", "Together these used 14 vCPU-minutes."]}}